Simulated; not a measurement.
{"material": "amorphous Si₃₉N₃₆C₂₅ at 3.017 g/cm³", "nominal_atomic_percent": {"C": 25.0, "N": 36.0, "Si": 39.0}, "how_its_cells_were_made": "Learned potentials (NEPs) cooled 6 melts of about 100 atoms (starting temperature 4200 to 5200 K) at 10 to 42 K/ps, at the stated density. Of several coolings of each, the amorphous one of lowest energy was annealed by the learned potential PET-MAD. The amorphous ones were 6 from NEP89. VASP, in r²SCAN+rVV10 without spin, then relaxed each glass's atoms at 0 K. Springs hindered gas molecules from forming while it was hot. The density is an input. So fast a quench leaves far more dangling bonds than a real film has, and the composition may really crystallise or unmix.", "cell": "Number 6 of 6. One cell's values scatter about the glass's.", "atoms_in_the_cell": {"C": 25, "N": 36, "Si": 39}, "structure": {"method": "A learned potential's quench, last relaxed in r²SCAN+rVV10 by our DFT code.", "cubic_cell_side_angstrom": 10.15, "positions_angstrom": {"C": [[6.99, 2.16, 6.04], [9.28, 2.98, 4.35], [3.74, 8.13, 2.6], [0.68, 2.73, 4.2], [2.7, 7.55, 3.62], [4.84, 2.91, 0.55], [6.4, 2.64, 8.59], [2.17, 8.49, 0.53], [0.36, 5.79, 4.74], [1.39, 6.62, 7.69], [4.85, 10.03, 7.68], [9.3, 4.74, 9.94], [0.18, 6.63, 8.36], [6.73, 4.96, 0.29], [1.53, 2.2, 5.3], [5.07, 2.62, 9.2], [2.75, 7.56, 5.0], [5.06, 5.48, 2.78], [2.63, 0.64, 6.97], [7.49, 2.71, 1.58], [6.75, 1.55, 2.18], [3.86, 10.0, 6.53], [6.69, 1.94, 7.38], [5.44, 4.14, 3.26], [1.82, 1.14, 6.03]], "N": [[7.26, 5.98, 8.0], [10.12, 8.22, 2.97], [5.83, 6.53, 3.22], [7.43, 5.11, 5.22], [5.6, 7.31, 6.21], [5.71, 9.37, 4.56], [8.37, 7.47, 0.3], [7.1, 9.9, 9.54], [2.99, 4.41, 4.56], [4.15, 5.52, 1.75], [6.73, 8.92, 2.1], [0.09, 3.0, 1.7], [8.63, 0.1, 4.06], [4.42, 2.35, 5.02], [7.86, 7.65, 4.53], [7.62, 9.3, 6.78], [0.87, 8.5, 0.51], [9.48, 1.11, 6.62], [2.91, 3.59, 7.4], [8.39, 5.33, 2.57], [2.91, 7.53, 10.03], [9.29, 4.07, 7.09], [2.53, 1.07, 8.37], [4.09, 0.65, 3.02], [9.62, 9.41, 8.72], [5.61, 7.48, 0.09], [2.75, 3.01, 2.36], [8.97, 1.99, 9.2], [1.18, 5.36, 2.17], [1.52, 0.42, 2.17], [4.15, 0.27, 0.55], [2.05, 3.75, 9.99], [8.99, 0.07, 1.28], [5.34, 4.45, 6.52], [10.14, 8.49, 5.89], [4.36, 5.65, 8.72]], "Si": [[6.93, 8.5, 0.44], [3.11, 6.95, 8.35], [8.94, 5.37, 8.22], [3.37, 3.83, 0.98], [8.5, 1.47, 5.19], [1.26, 2.09, 2.55], [4.12, 0.81, 9.06], [8.72, 0.4, 9.75], [7.72, 0.14, 2.52], [7.87, 3.26, 9.89], [8.22, 5.8, 0.86], [6.11, 3.83, 1.49], [5.05, 1.3, 1.67], [9.79, 2.44, 7.74], [9.35, 9.57, 7.02], [0.65, 4.31, 0.76], [6.59, 10.14, 7.89], [3.1, 9.77, 1.82], [6.73, 8.45, 5.59], [4.43, 4.09, 7.96], [3.95, 8.03, 6.38], [8.8, 3.48, 2.58], [9.8, 7.9, 9.55], [6.0, 3.52, 5.2], [6.38, 5.81, 6.54], [5.5, 8.35, 3.14], [0.26, 9.49, 1.83], [6.0, 6.06, 9.29], [9.26, 8.65, 4.4], [4.52, 0.51, 4.72], [7.47, 6.15, 3.8], [2.97, 3.19, 5.77], [1.11, 7.04, 5.89], [1.43, 4.52, 3.83], [0.96, 6.81, 3.13], [1.86, 2.74, 8.49], [4.16, 7.16, 1.02], [9.15, 4.54, 5.41], [3.89, 3.28, 3.6]]}}, "density": {"method": "It's an input.", "g_per_cm3": 3.02}, "pressure": {"method": "The static pressure at that density, in r²SCAN+rVV10 by our DFT code.", "known_error": "It was within 1.5 GPa of VASP's in 19 films. It depends on the quench, and isn't a prediction of a deposited film's stress.", "gpa": -1.2}, "thermal_conductivity": {"method": "Calculated by the harmonic theory of Allen and Feldman, in r²SCAN+rVV10 without spin, by our plane-wave PAW DFT code. That relaxed the cell's atoms again at its volume, to 0.003 eV/Å, and found its force constants by perturbation theory, at 500 eV and the k-point (¼, ¼, ¼). They were interpolated to 4×4×4 wavevectors, with the long-ranged forces of the Born charges. A mode's diffusivity sums its couplings to the others by the heat flux, and we gave that sum's delta function a Gaussian's standard deviation of 1.9 meV, which is four spacings of the lower half of the modes. The modes have Bose–Einstein statistics, and the structure is frozen at every temperature. Anharmonicity, the long free paths of sound waves, any electrons' heat and a film's interfaces are left out.", "known_error": "It failed its check, and can read far too low. For 17 films of silicon nitride, silicon and carbon at room temperature, it gave a median 0.7 of the measured value, and 0.4 to 1.0 for eight in ten. It told them apart no better than one constant does. Hydrogenated silicon came out at a third of the measured value, and a bulk diamond-like carbon at under a tenth. Three carbon films read 0.8 to 1.5 at room temperature, and 0.4 to 0.9 at 100 K.", "cautions": ["Some of these results are doubtful; see the notes after them."], "at_300_k_w_per_m_k": 1.49, "along_x_y_and_z_at_300_k_w_per_m_k": [1.45, 1.34, 1.67], "by_temperature_w_per_m_k": {"100 K": 0.538, "150 K": 0.885, "200 K": 1.15, "250 K": 1.34, "300 K": 1.49, "400 K": 1.67, "500 K": 1.78, "600 K": 1.85}, "notes_on_the_results": {"cautions": ["In this cell, halving or doubling the Gaussian changes the value at 300 K by 13%.", "In this cell, halving or doubling the Gaussian changes the value at 100 K by 30%."]}}, "dielectric_response": {"method": "Perturbation theory in r²SCAN+rVV10 by our DFT code, on a shifted 2×2×2 mesh, with the ions' part from the harmonic modes at Γ. One soft mode can dominate that part in a cell.", "known_error": "These weren't checked against measurements, and defect levels in a quenched cell's gap can inflate them. In 16 cells the electronic constant was a median 7% above that of a method in VASP, and the static one 11%.", "electronic_dielectric_constant": 6.89, "static_dielectric_constant": 12.0, "mean_born_charges_e": {"C": -1.13, "N": -2.69, "Si": 3.2}}, "run_times": ["r²SCAN+rVV10 relaxation, perturbation theory with a field and Allen–Feldman sums in our DFT code (100 atoms): 413 s on 16 vCPUs (AMD EPYC)."]}